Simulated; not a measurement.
{"formula": "Ca2PtSnO6", "space_group": "P2_1/c", "property": "point defect", "of": {"defect": "La on Ca's site"}, "method": {"name": "HSE06 supercell at one k-point, with the atoms held where r²SCAN left them after a search in PBEsol, and corrected for its size", "program": "VASP 6.6.1, with our DFT code for the band gap and the permittivities, and pydefect 0.10.1 for the correction"}, "notes": ["Charges from +1 to −1 were calculated, in a supercell of 80 atoms whose images lie 10.9 Å apart. There, at one mean-value k-point, away from Γ, VASP relaxed ten defect structures with PBEsol, and then, with r²SCAN, the best at each charge that the defect held. A relaxation stops, often at its first step in the second functional, once it is predicted to gain under 4 meV more in the first or 8 meV in the second, and that gain is counted. One that runs out of steps may have up to 50 meV left. The size correction (after Kumagai and Oba) uses a static permittivity of 12.8 to 15.7 by axis.", "Only the nearest neighbours are listed, so longer bonds may be left out.", "In such a compound of Pt, HSE06's gap may be too wide as well as too narrow, and the levels' depths err with it.", "The remaining notes are on the crystal's structure and ground state.", "In our tests on compounds of Rh, Ir, Pd, Pt or Au with oxygen or a halogen, the gap in r²SCAN was typically 30 to 50% narrower than HSE06's, which may itself be too wide."], "caution": "Some of these results are doubtful; see the notes after them.", "structure": {"cell": {"a": 5.456, "b": 5.64, "c": 9.451, "beta": 124.56}, "sites": [["Ca", "4e", 0.2319, 0.0589, 0.7487], ["Pt", "2a", 0, 0, 0], ["Sn", "2d", 0.5, 0, 0.5], ["O", "4e", 0.1398, 0.2014, 0.4462], ["O", "4e", 0.245, 0.6999, 0.4441], ["O", "4e", 0.3537, 0.0382, 0.2471]], "relaxed_in": "r²SCAN", "starting_structure": "a calculated one from the Alexandria database"}, "values": {"host_band_gap_eV": 2.76, "stable_charges": [1, 0], "further_charges_may_be_stable": true, "transition_levels": [{"charges": "+1/0", "above_valence_band_eV": null, "below_conduction_band_eV": null}]}, "ground_state": {"method": "r²SCAN", "program": "our DFT code", "energy_above_hull_meV_per_atom": 37, "magnetic_order": "none"}, "notes_on_the_results": {"notes": ["VASP then ran HSE06 on two of the defect's structures and on the perfect cell, with the atoms held. Those are the states that were stable in r²SCAN or might become so, with any other spin that lay lowest in PBEsol but that neither of the two could hold, and the hybrid hasn't tested any other charge. The valence-band top is the perfect cell's highest level, moved by r²SCAN's step from its k-point to the true top, and the gap of 2.8 eV is HSE06's by our DFT code. These values leave out spin–orbit coupling, which narrows the ground state's gap by 0.09 eV.", "As the Fermi level rises through the gap, the defect's charge goes from +1 to 0. (+1/0) isn't settled: at a charge of 0, the study in r²SCAN, with self-interaction taken out, traps its electron, and the hybrid binds it less than that study does, and by under 0.6 eV if at all, on a structure from that study. It isn't known whether the defect can turn negative.", "Counting from the valence-band top, the study from r²SCAN's energies, in the same gap, has (+1/0) at 2.26 eV. That study's energy at a charge of 0 isn't plain r²SCAN's, whose self-interaction tends to spread a carrier. The trapped electron's energy is taken from its orbital, as calculated in the same structure without that carrier.", "At a charge of +1, it has 8 O at 2.35 to 2.72 Å, where Ca had 8 O at 2.30 to 2.79 Å.", "With self-interaction taken out, the study in r²SCAN traps an electron 0.49 eV from the conduction-band bottom, at a charge of 0. Methods can differ by half an eV or more on such a carrier, even on one structure.", "Where La has a partly filled d or f shell, its levels are less sure, since its structures and spins come from semilocal functionals, and a hybrid too can misplace such a shell. At a charge of −1 the extra electrons spread widely from each of the search's usual starting structures that settled in PBEsol, whose conduction band lies too low. So four distorted starting structures were relaxed again at a k-point where that band lies 0.10 eV higher. None gave a settled structure with those electrons localised in the gap. A DX centre isn't ruled out.", "These further numbers aren't settled. A state at a charge of 0 isn't counted, since a carrier is bound less than in r²SCAN with its self-interaction taken out. If it is counted, then by HSE06's own states, at +1 and 0, (+1/0) lies 0.23 eV below the conduction-band bottom.", "No starting structure put a second electron into the first one's distortion, so a state with two may lie lower than any here, which would deepen its level or add one."], "on_the_method": {"known_error": "Twenty donors' levels were 0.13 eV from measured ones on average, but the eight deeper than 0.1 eV were 0.3 off and the worst 1.2."}}, "run_times": {"this_property": ["Our DFT code, r²SCAN single point (20 atoms, 36 k-points): 11 s on 4 vCPUs (AMD EPYC).", "Our DFT code, HSE06 single point with band energies (20 atoms, 40 k-points, bands at 2 k-points): 87 s on 16 vCPUs (AMD EPYC).", "Our DFT code, r²SCAN single point with band energies (20 atoms, 72 k-points, bands at 4 k-points): 14 s on 4 vCPUs (AMD EPYC).", "Our DFT code, r²SCAN DFPT Γ-point phonons, permittivity and Born charges with their ground state (20 atoms, 72 k-points, further k-points of its own for the field's response): 91 s on 16 vCPUs (AMD EPYC).", "pydefect, finite-size charge corrections, 17 runs: 2 to 3 s each on 4 vCPUs, summing to 38 s.", "Its runs, timed or not, include those on the perfect crystal, and the semilocal search for the defect's structures."]}}